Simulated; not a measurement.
{"title": "The residual resistivity of NiSi (MnP type) with Mo on sites of Ni, 12.0 for each 100 of all its sites, which is 24% of its Ni sites", "composition, at.%": {"Ni": 38.0, "Si": 50.0, "Mo": 12.0}, "the perfect crystal": "NiSi (MnP type), Pnma (62)", "series": ["The residual resistivity of NiSi (MnP type) with Mo on sites of Ni", "The residual resistivity of NiSi (MnP type) with defects, about 12 for each 100 of all the crystal's sites", "The residual resistivity of silicides with Mo on sites of the other element, about 12 for each 100 of all the crystal's sites"], "method": "The Kubo–Greenwood formula, summed by our own script on the levels and velocities of plane-wave PAW DFT in VASP 6.6.1, in r²SCAN, PBEsol and LDA, all on structures that PBEsol relaxed at 400 eV on 2×2×2 k-points. Each method has one self-consistent run on each cell, on 8 other inequivalent k-points, at 400 eV, with a Gaussian smearing of 0.1 eV and the PBE PAW datasets Si, Ni and Mo. These cells have no spin, since PBEsol, begun with parallel moments, had kept none over 0.15 μB by the end of its relaxation, though its iterations can lose weak ones. A periodic cell conducts perfectly by itself, so each one's conductivity, as a mean over directions, was summed with an added scattering rate η of 0.1 to 0.5 eV (a Lorentzian's half width), and fitted to 1/(ρ + aη) + cη. The result is the cells' mean ρ, and the extrapolation is our own. The atoms are at rest, so it leaves out phonons, as well as grain boundaries, surfaces, spin–orbit coupling and localisation beyond the cell.", "structures found by": "Three supercells of different shapes each had 96 Ni and 96 Si sites. In each, 23 random Ni atoms were replaced by Mo. Each cell was shaken and relaxed on the learned potential PET-MAD, and PBEsol then relaxed its atoms and its cell. The disorder is frozen in, and wasn't annealed. We didn't calculate whether the crystal would hold so much, or would hold it in this form, so a real film may instead have other defects, clusters or a second phase.", "our tests": "We compared about 680 of our results with about 3 defects for each 100 sites, in PBEsol, with the dilute limit by another method and program, which they needn't match exactly. In hosts with ample carriers, about 530 defects with no spin gave a median of 0.99 times that limit, with four fifths between 0.78 and 1.22 times, and all between 0.3 and 2.5. Another 70 weak scatterers, whose limit is under 5 µΩ·cm, gave 0.8 to 2.3 times, and 34 that were run with spin 0.2 to 1.9. In semimetals and other hosts with few carriers, 46 gave 0.1 to 3.3 times. That leaves out the cases that we call unresolved and ten whose guests lay in another place, and no larger amount was compared. The functionals share these errors, so their spread is no bound on them.", "lab check": "This method narrowly passed its lab check on crystals. r²SCAN (or PBEsol, for three with moments) was off by a factor of 1.32 on average, where our limit for passing is 1.35, against the measured residual resistivities of 21 crystals with 2 to 26% of vacancies or solutes. It gave 0.6 to 1.3 times the measured value, but 3.5 times for one nitride whose perfect crystal is unstable. It put in the right order all ten pairs that differ only in amount, and whose measured values differ by over 20%. None had interstitials or exchanged atoms, and none was of NiAl, TiN, Ru, Mo, Rh or Ir.", "doubts": ["Some of these results are doubtful; see the notes after them."], "results": {"r²SCAN": {"the residual resistivity, in µΩ·cm": 214, "the same from each cell alone, µΩ·cm": [243, 201, 198], "the same from η of 0.2 to 0.6 eV, µΩ·cm": 215, "the same for the perfect crystal, which should give zero, µΩ·cm": 0.9, "states at the Fermi level, per eV and atom": 0.37, "the perfect crystal's states there": 0.26}, "PBEsol": {"the residual resistivity, in µΩ·cm": 208, "the same from each cell alone, µΩ·cm": [235, 195, 193], "the same from η of 0.2 to 0.6 eV, µΩ·cm": 209, "the same for the perfect crystal, which should give zero, µΩ·cm": 1.0, "states at the Fermi level, per eV and atom": 0.41, "the perfect crystal's states there": 0.27}, "LDA": {"the residual resistivity, in µΩ·cm": 206, "the same from each cell alone, µΩ·cm": [233, 193, 191], "the same from η of 0.2 to 0.6 eV, µΩ·cm": 207, "the same for the perfect crystal, which should give zero, µΩ·cm": 0.9, "states at the Fermi level, per eV and atom": 0.41, "the perfect crystal's states there": 0.27}}, "the methods' range, as % of their mean": 4, "the resistivity over the number of defects for each 100 of all the sites, µΩ·cm": {"r²SCAN": 18, "PBEsol": 17, "LDA": 17}, "each element's rough share of the states at the Fermi level within the atoms' spheres, in r²SCAN, %": {"Ni": 53, "Si": 13, "Mo": 35}, "the relaxed cells, in PBEsol": {"density, g/cm³": 6.3, "the perfect crystal's density, g/cm³": 6.09, "swelling over the perfect crystal with as many sites, % by volume (unsure by 0.5 points or more)": 6.6, "the largest principal strain of any cell against the perfect crystal, at equal volumes, % (unsure by up to 2 points)": 9.3, "rms move of the atoms from their sites, Å": 0.17, "shortest and typical distance from an atom of the first element to the nearest of the second, Å": {"Mo–Mo": [2.54, 2.69], "Mo–Ni": [2.63, 2.73], "Mo–Si": [2.34, 2.43], "Ni–Ni": [2.48, 2.69], "Ni–Si": [2.21, 2.29], "Si–Si": [2.4, 2.57]}}, "the first cell": {"vectors, Å": [[0.047, 6.157, -12.038], [-10.952, -6.118, -5.953], [-10.992, 6.111, 6.034]], "atoms, Å": [["Si", -15.45, 0.76, -5.59], ["Si", -14.75, 2.26, -2.68], ["Si", -11.82, 2.36, -0.38], ["Si", -12.7, 0.72, -3.41], ["Si", -15.58, 0.59, 0.35], ["Si", -14.6, 8.39, -8.66], ["Si", -11.96, 8.38, -6.33], ["Si", -12.57, 6.84, -9.37], ["Si", -15.47, 3.88, -11.81], ["Si", -14.52, 5.28, -8.6], ["Si", -11.86, 5.49, -6.3], ["Si", -12.57, 3.8, -9.24], ["Si", -15.49, 3.86, -5.41], ["Si", -14.68, 5.35, -2.61], ["Si", -12.05, 5.31, -0.38], ["Si", -12.74, 3.83, -3.6], ["Si", -15.43, 3.85, 0.47], ["Si", -3.81, -0.83, -2.62], ["Si", -11.86, 11.6, -6.32], ["Si", -12.63, 3.85, 2.68], ["Si", -15.45, 6.91, -5.56], ["Si", -3.65, 2.38, -8.45], ["Si", -11.9, 8.43, -0.56], ["Si", -12.73, 6.89, -3.28], ["Si", -9.95, -2.25, -5.58], ["Si", -9.24, -0.84, -2.61], ["Si", -6.42, 5.33, -12.5], ["Si", -7.08, -2.31, -3.47], ["Si", -9.83, 0.83, -11.69], ["Si", -9.17, 2.37, -8.57], ["Si", -6.39, 2.37, -6.68], ["Si", -7.22, 0.73, -9.4], ["Si", -9.98, 0.54, -5.48], ["Si", -9.15, 2.18, -2.57], ["Si", -6.54, 2.26, -0.56], ["Si", -7.26, 0.66, -3.24], ["Si", -10.01, 0.64, 0.43], ["Si", -9.24, 8.46, -8.62], ["Si", -6.44, 8.41, -6.63], ["Si", -7.27, 6.92, -9.23], ["Si", -9.84, 3.85, -11.63], ["Si", -9.31, 5.37, -8.52], ["Si", -6.54, 5.38, -6.36], ["Si", -7.29, 3.98, -9.27], ["Si", -9.96, 3.92, -5.35], ["Si", -9.16, 5.5, -2.56], ["Si", -6.47, 5.38, -0.49], ["Si", -7.29, 3.93, -3.33], ["Si", -10.03, 3.88, 0.4], ["Si", -9.21, 5.35, 3.45], ["Si", -17.55, 5.37, -12.45], ["Si", -7.23, 3.81, 2.63], ["Si", -9.96, 6.92, -5.62], ["Si", -9.28, 8.43, -2.57], ["Si", -17.44, 2.35, -6.32], ["Si", -7.22, 6.85, -3.24], ["Si", -10.01, 6.93, 0.28], ["Si", -20.17, 2.31, -2.52], ["Si", -17.37, 2.29, -0.32], ["Si", -18.16, 0.77, -3.27], ["Si", -10.02, 10.02, -5.51], ["Si", -20.23, 5.4, -8.46], ["Si", -17.48, 5.38, -6.28], ["Si", -18.29, 3.93, -9.08], ["Si", -4.46, 0.73, -5.73], ["Si", -3.69, 2.28, -2.53], ["Si", -11.89, -3.81, -6.6], ["Si", -1.76, 0.64, -3.25], ["Si", -4.53, 0.72, 0.22], ["Si", -14.74, 2.32, -14.53], ["Si", -11.89, 2.35, -12.5], ["Si", -12.68, 0.75, -15.16], ["Si", -4.44, 3.83, -11.58], ["Si", -3.62, 5.36, -8.64], ["Si", -11.87, -0.63, -12.47], ["Si", -1.65, 3.9, -9.55], ["Si", -4.42, 3.96, -5.7], ["Si", -14.78, -0.71, -8.48], ["Si", -12.06, -0.79, -6.28], ["Si", -12.78, -2.13, -9.17], ["Si", -15.55, -2.31, -5.58], ["Si", -14.8, -0.77, -2.66], ["Si", -11.85, 5.3, -12.34], ["Si", -12.81, -2.21, -3.19], ["Si", -15.46, 0.71, -11.62], ["Si", -14.66, 2.39, -8.53], ["Si", -11.88, 2.2, -6.2], ["Si", -12.82, 0.87, -9.26], ["Si", -9.86, -5.34, -5.64], ["Si", -9.1, 2.43, -14.64], ["Si", -6.46, 2.33, -12.32], ["Si", -18.32, 6.95, -9.41], ["Si", -9.92, -2.29, -11.66], ["Si", -9.04, -0.86, -8.74], ["Si", -6.37, -0.68, -6.32], ["Si", -18.1, 3.78, -3.37], ["Ni", -16.43, 0.74, -1.82], ["Ni", -13.77, 2.17, -4.82], ["Ni", -10.95, 2.16, -4.1], ["Ni", -11.02, 2.25, 1.86], ["Ni", -13.63, 6.87, -7.1], ["Ni", -16.36, 3.91, -7.67], ["Ni", -13.66, 5.3, -10.8], ["Ni", -10.92, 5.26, -10.1], ["Ni", -16.34, 3.86, -1.81], ["Ni", -13.74, 5.53, -4.79], ["Ni", -10.98, 5.55, -4.12], ["Ni", -13.72, 3.73, -1.26], ["Ni", -5.41, 3.7, -13.92], ["Ni", -13.72, 5.35, 1.17], ["Ni", -11.03, 5.46, 1.87], ["Ni", -5.39, 0.66, -7.89], ["Ni", -13.69, 8.35, -4.72], ["Ni", -11.02, 8.35, -4.12], ["Ni", -13.65, 6.86, -1.11], ["Ni", -10.85, 3.85, -13.85], ["Ni", -8.16, -0.72, -4.78], ["Ni", -5.48, -0.64, -4.14], ["Ni", -8.09, 3.86, -13.16], ["Ni", -8.26, 2.37, -10.79], ["Ni", -8.14, 0.67, -7.21], ["Ni", -10.93, 0.75, -1.82], ["Ni", -8.24, 0.56, -1.12], ["Ni", -10.89, 6.97, -7.83], ["Ni", -5.52, 2.19, 1.8], ["Ni", -8.24, 6.9, -7.13], ["Ni", -10.85, 3.74, -7.65], ["Ni", -8.26, 5.44, -10.84], ["Ni", -8.29, 3.92, -7.08], ["Ni", -8.23, 5.47, -4.81], ["Ni", -5.52, 5.35, -4.12], ["Ni", -8.22, 3.85, -1.21], ["Ni", -10.85, 9.98, -7.76], ["Ni", -16.49, -0.73, -4.17], ["Ni", -8.27, 9.95, -7.14], ["Ni", -10.96, 6.78, -1.87], ["Ni", -8.17, 7.03, -1.12], ["Ni", -10.88, 6.79, 4.14], ["Ni", -19.19, 2.24, -4.79], ["Ni", -16.52, 2.22, -4.11], ["Ni", -19.09, 0.89, -1.07], ["Ni", -10.96, 10.01, -1.95], ["Ni", -19.23, 5.3, -10.79], ["Ni", -19.19, 3.8, -7.01], ["Ni", -5.43, 0.77, -1.92], ["Ni", -2.7, 0.63, -1.13], ["Ni", -5.4, 6.79, -7.85], ["Ni", -13.67, 0.72, -13.09], ["Ni", -5.38, 4.08, -7.83], ["Ni", -2.7, 5.55, -10.83], ["Ni", -10.92, -0.56, -16.1], ["Ni", -2.58, 3.95, -7.17], ["Ni", -5.48, 3.83, -1.87], ["Ni", -13.72, -0.69, -10.8], ["Ni", -13.75, -2.25, -7.05], ["Ni", -16.43, 3.93, -13.95], ["Ni", -13.83, -0.85, -4.83], ["Ni", -11.07, -0.91, -4.03], ["Ni", -13.66, 4.02, -13.14], ["Ni", -16.38, 0.86, -7.8], ["Ni", -10.9, 2.29, -10.22], ["Ni", -13.68, 0.87, -7.06], ["Ni", -10.78, 0.91, -13.89], ["Ni", -8.26, -3.79, -4.81], ["Ni", -16.47, 2.15, 1.82], ["Ni", -8.12, 0.88, -13.19], ["Ni", -10.87, -2.13, -7.8], ["Ni", -8.22, -0.8, -10.89], ["Ni", -16.5, 5.43, -4.06], ["Mo", -13.65, 0.74, -1.07], ["Mo", -16.38, 6.82, -7.92], ["Mo", -13.71, 2.19, 1.08], ["Mo", -13.55, 3.86, -6.87], ["Mo", -13.6, 10.01, -7.04], ["Mo", -10.84, 0.68, -7.85], ["Mo", -5.53, 2.37, -9.97], ["Mo", -8.17, 2.22, -4.95], ["Mo", -5.57, 2.32, -4.21], ["Mo", -8.3, 2.24, 1.11], ["Mo", -5.54, 5.47, -10.16], ["Mo", -10.9, 3.86, -2.0], ["Mo", -8.29, 5.42, 1.11], ["Mo", -8.17, 8.48, -4.87], ["Mo", -16.55, 2.41, -10.17], ["Mo", -16.53, 5.31, -10.05], ["Mo", -2.67, 2.29, -4.86], ["Mo", -11.06, -3.76, -10.09], ["Mo", -13.66, -3.86, -4.86], ["Mo", -11.12, -3.81, -4.13], ["Mo", -11.0, -0.66, -10.11], ["Mo", -13.71, 2.36, -10.93], ["Mo", -8.06, -2.25, -7.05]]}, "notes_on_the_results": {"doubts": ["A cell changed its shape by 9%, which a film's surroundings might not allow. So it may no longer have the named structure."]}, "run_times": ["relaxations with the learned potential PET-MAD, and not DFT, 4 runs (192 atoms): 35 to 76 s each on 4 vCPUs (AMD EPYC).", "PBEsol test for moments, in VASP, 4 runs (192 atoms): 892 to 2,245 s each on 32 vCPUs (AMD EPYC, Intel Xeon).", "PBEsol relaxation, in VASP, 6 runs (192 atoms): 936 to 5,930 s each on 32 vCPUs (AMD EPYC, Intel Xeon).", "r²SCAN single point with optical matrix elements, in VASP, 6 runs (192 atoms): 1,381 to 3,921 s each on 32 vCPUs (AMD EPYC, Intel Xeon).", "PBEsol single point with optical matrix elements, in VASP, 6 runs (192 atoms): 1,241 to 2,126 s each on 32 vCPUs (AMD EPYC, Intel Xeon).", "LDA single point with optical matrix elements, in VASP, 6 runs (192 atoms): 884 to 1,957 s each on 32 vCPUs (AMD EPYC, Intel Xeon)."]}